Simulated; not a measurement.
{"formula": "GaSnF4", "space_group": "C2/m", "property": "Seebeck coefficient against doping and temperature", "of": {"carriers": "holes"}, "method": {"name": "Boltzmann equation at a constant relaxation time, on r²SCAN's bands with spin–orbit coupling", "program": "The DFT code and BoltzTraP2 26.3.1", "known_error": "In our only tests with gaps over 1 eV in r²SCAN, on three oxides and TiCoSb, whose gaps reach 2.2 eV, it fell short of all 14 measured coefficients, typically by a third."}, "notes": ["BoltzTraP2 interpolated the bands from 351 k-points that symmetry leaves distinct, and misses further points near the edges by about 1 meV.", "Each mass is that of one parabolic band with as many holes and the same conductivity or Seebeck coefficient.", "While one sign of carrier conducts, the coefficient depends on how the relaxation time changes with energy, and not on its length. The second set of values has scattering in proportion to the density of states, which in doped crystals missed measurements by more, nearly always falling short, and sometimes had the wrong sign.", "Doping only moves the Fermi level in the static crystal's bands, which is crude at 10²¹ per cm³. Phonon drag and polarons are left out, and whether the crystal can be so doped or so heated isn't calculated.", "The remaining notes are on the crystal's structure and ground state.", "The gap of a halide in r²SCAN is typically 25 to 35% too narrow, by our tests."], "caution": "Some of these results are doubtful; see the notes after them.", "values": {"net_doping_per_cm3": [1e+18, 1e+19, 1e+20, 1e+21], "seebeck_coefficient_microvolt_per_K": {"300 K": [739, 541, 341, 135], "600 K": [784, 585, 386, 186], "900 K": [814, 616, 417, 218]}, "seebeck_coefficient_with_scattering_by_density_of_states_microvolt_per_K": {"300 K": [763, 564, 365, 152], "600 K": [786, 588, 389, 182], "900 K": [810, 612, 413, 212]}, "seebeck_coefficient_by_axis_microvolt_per_K": {"best conducting": {"300 K": [733, 534, 335, 124], "600 K": [757, 558, 359, 152], "900 K": [775, 577, 378, 174]}, "second": {"300 K": [763, 565, 367, 172], "600 K": [842, 644, 445, 247], "900 K": [867, 669, 470, 268]}, "third": {"300 K": [768, 570, 372, 179], "600 K": [876, 678, 480, 284], "900 K": [912, 714, 516, 313]}}, "conductivity_over_relaxation_time_1e18_per_ohm_m_s": {"300 K": [0.0073, 0.073, 0.73, 7.1], "600 K": [0.0069, 0.069, 0.69, 6.7], "900 K": [0.0065, 0.065, 0.65, 6.4]}, "conductivity_over_relaxation_time_by_axis_1e18_per_ohm_m_s": {"best conducting": {"300 K": [0.017, 0.17, 1.7, 17], "600 K": [0.014, 0.14, 1.4, 13], "900 K": [0.012, 0.12, 1.2, 11]}, "second": {"300 K": [0.0043, 0.043, 0.43, 4.5], "600 K": [0.0057, 0.057, 0.58, 6.4], "900 K": [0.0071, 0.071, 0.71, 7.7]}, "third": {"300 K": [0.00034, 0.0034, 0.034, 0.36], "600 K": [0.00052, 0.0052, 0.053, 0.6], "900 K": [0.00079, 0.0079, 0.08, 0.88]}}, "fermi_level_below_the_valence_band_top_eV": {"300 K": [-0.18, -0.12, -0.06, 0.02], "600 K": [-0.38, -0.26, -0.14, 0.0], "900 K": [-0.6, -0.42, -0.24, -0.04]}, "conductivity_mass_in_electron_masses": {"300 K": [3.9, 3.9, 3.9, 4.0], "600 K": [4.1, 4.1, 4.1, 4.2], "900 K": [4.3, 4.3, 4.3, 4.4]}, "seebeck_mass_in_electron_masses": {"300 K": [6.7, 6.7, 6.6, 5.3], "600 K": [4.7, 4.7, 4.7, 4.2], "900 K": [4.0, 4.0, 4.0, 3.7]}, "highest_power_factor_over_relaxation_time_1e10_W_per_m_K2_s": {"300 K": 14, "600 K": 23, "900 K": 30}, "doping_at_that_power_factor_per_cm3": {"300 K": 6e+20, "600 K": 1e+21, "900 K": 1e+21}, "seebeck_coefficient_at_that_power_factor_microvolt_per_K": {"300 K": 185, "600 K": 186, "900 K": 218}, "gap_of_these_bands_eV": 3.73}, "structure": {"cell": {"a": 14.558, "b": 4.039, "c": 7.294, "beta": 116.92}, "sites": [["Ga", "4i", 0.0115, 0, 0.1753], ["Sn", "4i", 0.2409, 0, 0.764], ["F", "4i", 0.0876, 0, 0.7271], ["F", "4i", 0.1388, 0, 0.4056], ["F", "4i", 0.2751, 0, 0.1202], ["F", "4i", 0.4887, 0, 0.7911]], "relaxed_in": "r²SCAN", "starting_structure": "a calculated one from the Alexandria database"}, "ground_state": {"method": "r²SCAN", "program": "dft", "energy_above_hull_meV_per_atom": 126, "magnetic_order": "none"}, "notes_on_the_results": {"notes": ["The bands have a gap of 3.73 eV, against a gap of 3.74 eV without spin–orbit coupling.", "Within 0.3 eV of their top, the valence bands have maxima at the zone-boundary point k = (0.5, 0.5, 0) (one valley) and at a point near k = (0, 0.25, 0) (2 valleys, 0.26 eV lower). Here k is in the reciprocal axes of the conventional cell. Valleys with a barrier of under 15 meV between them count as one.", "The values without an axis are for grains of all orientations side by side. In so low a symmetry the axes are the conductivity's principal ones, which are found anew at each doping and temperature. It can conduct under 5% as well along the third as it does at best, so the coefficient there is of little use.", "The highest power factor is sought among the dopings of 10¹⁷ to 10²¹ per cm³ that give the coefficient the carriers' own sign, and leave the Fermi level within 0.5 eV of the gap. At 600 and 900 K it is still rising at one of those limits."]}, "run_times": {"this_property": ["r²SCAN+SOC single point with band energies, 3 runs (12 atoms, 48 k-points): from 11 s (bands at 58 k-points) to 61 s (bands at 297 k-points) on 16 vCPUs (Intel Xeon), summing to 89 s.", "BoltzTraP2, band interpolation and Boltzmann transport (12 atoms, 5 bands, 351 irreducible k-points): 5 s on 4 vCPUs (Intel Xeon).", "BoltzTraP2, band interpolation and search for valleys (12 atoms, 5 bands, 351 irreducible k-points): 3 s on 4 vCPUs (Intel Xeon).", "Together these used 24 vCPU-minutes."]}}